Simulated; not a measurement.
{"formula": "Cs2AgCeI6", "space_group": "Fm-3m", "property": "Bader charges", "method": {"name": "r²SCAN+U (U = 1 eV on Ce), with Bader's analysis of the density", "program": "our DFT code", "known_error": "In our tests on over 100 crystals, our DFT code's and VASP's mean charges of an element differed by 0.01 e in the median, and by about 0.3 e at most, in perchlorates, where our DFT code's match a calculation with all the electrons."}, "notes": ["A Bader charge is not an oxidation state: in a salt it's usually smaller, and in an alloy it also counts how the atoms share the space.", "Our own script averages the atoms' charges, and gives any maximum of the density on a bond between two like atoms of a non-metal or metalloid to those atoms.", "The values leave out spin–orbit coupling.", "The remaining notes are on the crystal's structure and ground state.", "In our tests on UO₂, CeO₂ and CeF₃, the gap in r²SCAN+U was about 1 to 3 eV too narrow (against the measured gaps in Chen and Kaltsoyannis, J. Phys. Chem. C 126, 11426, 2022; Lukens et al., Chemical Science, 2023; and Itoh et al., Journal of Luminescence, 2009).", "r²SCAN+U can choose the wrong magnetic order, or give one to a crystal that really has none."], "caution": "The crystal's structure or ground state is in some doubt; see the notes after the results.", "values": {"mean_charges_e": {"Cs": 0.88, "Ag": 0.45, "Ce": 1.83, "I": -0.67}, "mean_basin_volumes_Å3": {"Cs": 45.7, "Ag": 20.6, "Ce": 22.1, "I": 54.1}}, "structure": {"cell": {"a": 12.291}, "sites": [["Cs", "8c", 0.25, 0.25, 0.25], ["Ag", "4a", 0, 0, 0], ["Ce", "4b", 0.5, 0.5, 0.5], ["I", "24e", 0.2459, 0, 0]], "relaxed_in": "r²SCAN+U (U = 1 eV on Ce)", "starting_structure": "a calculated one from the Materials Project"}, "ground_state": {"method": "r²SCAN+U", "program": "our DFT code", "energy_above_hull_meV_per_atom": 18, "magnetic_order": "ferromagnetic", "kind_of_order_is_decided_in_this_method": false}, "notes_on_the_results": {"notes": ["The remaining notes are on the crystal's structure and ground state.", "The magnetic order is undecided, since the lowest states are too close to rank with confidence. The spins lie 8.7 Å or more apart and hardly couple, so they would be paramagnetic at all but the lowest temperatures."]}, "run_times": {"this_property": ["Our DFT code, r²SCAN+U single point with Bader charges (10 atoms, 108 k-points, spin-polarised): 2.6 min on 4 vCPUs (Intel Xeon)."]}}